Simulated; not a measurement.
{"formula": "Mn(SO4)(OH)·2H2O", "space_group": "P2_1/c", "property": "orbital make-up of the electronic states", "method": {"name": "r²SCAN+U+rVV10 (U = 1.7 eV on Mn), with Löwdin's projections of the states", "program": "our DFT code", "known_error": "In our tests on eleven compounds of Cr to Ni, VASP's U, which acts on other orbitals than our DFT code's, gave the d states 1 to 9 points more of the valence edge, in one made the lowest empty state another band's, and moved the d states' centre up by up to 0.4 eV and the anion's p down by up to 0.6 in the five where those were compared, while another choice of orbitals often changes a share by 10 to 60% of itself."}, "notes": ["Our DFT code projects the states on free atoms' orbitals, made orthogonal by Löwdin's method, and our own script averages over energy, so counts and shares are approximate.", "A shell's centre is the mean energy of the middle 80% of its filled states, over all its element's atoms, and its marks are the means around their 10% and 90% points. Its count includes its share of the bonds, so a formally empty shell has one too.", "What a shell has below the lowest energy that is counted, as in the 2s bands of N, O and F, is left out, so its count can be short.", "Energies are from the valence-band top, and states are counted down to −12 eV. A shell may have gaps between its marks, so its centre is a mean and needn't be a level. Weight in a distant band can pull a mark far out, and the centre too.", "The U lowers the filled states of the shell that it acts on and raises the empty ones, so these figures depend on its size.", "The shares of the highest filled and the lowest empty state are means over any states that are degenerate with them. Those within 0.3 eV can differ, since a flatter band nearby can outweigh that state.", "The rest of the states lies in shells that aren't named, such as most elements' outer s, or in no orbital, as between the atoms. Most metals' empty p shells aren't projected on, so their neighbours' counts and shares take in part of that weight.", "The remaining notes are on the crystal's structure and ground state.", "In our tests on oxides, the gap in r²SCAN with a U missed measured ones by 0.5 eV on average, and was about as often too wide as too narrow.", "r²SCAN+U+rVV10 can choose the wrong magnetic order, or give one to a crystal that really has none."], "caution": "The crystal's structure or ground state is in some doubt; see the notes after the results.", "structure": {"cell": {"a": 7.131, "b": 7.17, "c": 11.356, "beta": 119.28}, "sites": [["Mn", "2a", 0, 0, 0], ["Mn", "2c", 0, 0, 0.5], ["H", "4e", -0.0034, 0.0105, 0.2237], ["H", "4e", 0.2884, 0.1243, 0.7789], ["H", "4e", 0.2619, 0.7489, 0.0399], ["H", "4e", 0.2851, 0.5922, 0.2626], ["H", "4e", 0.2363, 0.5393, 0.7587], ["S", "4e", 0.3994, 0.2338, 0.5213], ["O", "4e", 0.1134, 0.7504, 0.0257], ["O", "4e", 0.1067, 0.0322, 0.1959], ["O", "4e", 0.1948, 0.02, 0.7266], ["O", "4e", 0.2368, 0.0778, 0.4774], ["O", "4e", 0.293, 0.0894, 0.0203], ["O", "4e", 0.4252, 0.6993, 0.841], ["O", "4e", 0.4728, 0.2613, 0.9215]], "relaxed_in": "r²SCAN+U+rVV10 (U = 1.7 eV on Mn)", "starting_structure": "a calculated one from the Materials Project"}, "values": {"filled_shells": {"Mn 3d": {"electrons_per_atom": 4.9, "centre_eV": -3.76, "lower_mark_eV": -6.4, "upper_mark_eV": -1.0}, "H 1s": {"electrons_per_atom": 0.3, "centre_eV": -7.62, "lower_mark_eV": -8.8, "upper_mark_eV": -4.9}, "S 3p": {"electrons_per_atom": 1.2, "centre_eV": -6.78, "lower_mark_eV": -8.2, "upper_mark_eV": -3.9}, "O 2p": {"electrons_per_atom": 5.0, "centre_eV": -4.02, "lower_mark_eV": -7.9, "upper_mark_eV": -1.2}}, "shares_within_0.3_eV_of_the_valence_band_top_percent": {"O 2p": 53, "Mn 3d": 41, "the rest": 5}, "shares_within_0.3_eV_of_the_conduction_band_bottom_percent": {"Mn 3d": 61, "O 2p": 29, "H 1s": 1, "the rest": 9}, "shares_of_the_highest_filled_state_percent": {"O 2p": 56, "Mn 3d": 38, "the rest": 5}, "shares_of_the_lowest_empty_state_percent": {"Mn 3d": 64, "O 2p": 25, "H 1s": 1, "S 3p": 1, "the rest": 10}, "other_spins_edge_below_the_valence_band_top_eV": 0.87, "other_spins_edge_above_the_conduction_band_bottom_eV": 2.31, "top_and_bottom_have_opposite_spins": false}, "ground_state": {"method": "r²SCAN+U+rVV10", "program": "our DFT code", "energy_above_hull_meV_per_atom": 0, "magnetic_order": "ferromagnetic", "kind_of_order_is_decided_in_this_method": false}, "notes_on_the_results": {"notes": ["The remaining notes are on the crystal's structure and ground state.", "The magnetic order is undecided, since the lowest states are too close to rank with confidence.", "The gap depends on the order: in r²SCAN+U+rVV10 and on the same k-points, another state, with opposed spins and no net moment, has a gap that is 0.11 eV wider.", "The electrons with a U may settle in several states, and this is the lowest that a search found in this cell."]}, "run_times": {"this_property": ["Our DFT code, r²SCAN+U+rVV10 single point with density of states (56 atoms, 48 k-points, 384-point k-mesh for the density of states, spin-polarised): 16 min on 16 vCPUs (AMD EPYC)."]}}